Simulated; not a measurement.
{"formula": "Y2ScSb2", "space_group": "P4/mbm", "property": "a calculation that gave no result", "of": {"calculation": "magnetocrystalline anisotropy", "settings": {"functional": "r2SCAN", "self-consistent": false}}, "method": {"name": "magnetocrystalline anisotropy, for the crystal as relaxed in r²SCAN+rVV10", "program": "dft"}, "caution": "The crystal's structure or ground state is in some doubt; see the notes after the results.", "structure": {"cell": {"a": 7.928, "c": 4.212}, "sites": [["Y", "4g", 0.1547, 0.6547, 0], ["Sc", "2b", 0, 0, 0.5], ["Sb", "4h", 0.3487, 0.8487, 0.5]], "relaxed_in": "r²SCAN+rVV10", "starting_structure": "a calculated one from the Alexandria database"}, "ground_state": {"method": "r²SCAN+rVV10", "program": "dft", "energy_above_hull_meV_per_atom": 80, "magnetic_order": "ferromagnetic"}, "notes_on_the_results": {"notes": ["The anisotropy is not settled, since the spins' response to spin–orbit coupling could not be solved.", "The remaining notes are on the crystal's structure and ground state.", "DFT often gives a metal weak moments that the real one lacks, so this one's may not be real."]}, "run_times": {"this_calculation": ["r²SCAN single point with force-theorem magnetic anisotropy, stopped by an error (10 atoms, 225 k-points, spin-polarised): 25 s on 16 vCPUs (AMD EPYC)."]}}